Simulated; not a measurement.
{"formula": "Bi2InNbO7", "space_group": "Imma", "property": "refractive index and optical absorption", "method": {"name": "r²SCAN with spin–orbit coupling, by independent particles, with the shift that would give HSE06's gap without the coupling, and without excitons, local fields or phonons", "program": "dft", "known_error": "In our tests it missed 15 measured gaps of compounds of Tl, Pb or Bi by 0.4 eV on average, mostly too low, and eight refractive indices were 4% too high."}, "notes": ["Each transition is smeared by 0.1 eV, which limits how well an onset is placed.", "The onsets share the error of HSE06's gap. In our tests on 25 oxides of early transition metals to which it gave 2 to 4 eV, HSE06 missed the measured gap, mostly an edge of absorption, by 0.4 eV on average, and was usually too wide.", "The remaining notes are on the crystal's structure and ground state.", "The gap of an oxide of Zn, Cd, In or tetravalent Sn in r²SCAN is often half the real one.", "With spin–orbit coupling a gap in r²SCAN is usually too narrow, so it needn't be nearer the real one than the gap without."], "structure": {"cell": {"a": 7.479, "b": 7.578, "c": 10.682}, "sites": [["Bi", "4a", 0, 0, 0], ["Bi", "4c", 0.25, 0.25, 0.25], ["In", "4d", 0.25, 0.25, 0.75], ["Nb", "4b", 0, 0, 0.5], ["O", "4e", 0, 0.25, 0.1295], ["O", "4e", 0, 0.25, 0.4518], ["O", "4e", 0, 0.25, 0.8492], ["O", "16j", 0.1955, 0.0259, 0.6256]], "relaxed_in": "r²SCAN", "starting_structure": "a calculated one from the Materials Project"}, "values": {"refractive_index_at_long_wavelengths": 2.5, "electronic_permittivity": 6.27, "refractive_index_at_589_nm": 2.67, "refractive_index_at_589_nm_by_polarisation": {"along a": 2.73, "along b": 2.66, "along c": 2.64}, "birefringence_at_long_wavelengths": 0.063, "birefringence_at_589_nm": 0.096, "abbe_number": null, "onset_of_direct_absorption_at_1_per_μm_eV": 3.02, "onset_above_band_gap_eV": 0.28, "onset_of_direct_absorption_at_10_per_μm_eV": 3.39, "direct_absorption_at_589_nm_per_μm": 0, "efficiency_of_an_ideal_solar_cell_0.5_μm_thick_by_direct_absorption_percent": 4.4}, "ground_state": {"method": "r²SCAN", "program": "dft", "energy_above_hull_meV_per_atom": 58, "magnetic_order": "none"}, "notes_on_the_results": {"notes": ["Every transition is moved up by 0.71 eV, which without the coupling would make the least direct gap 3.10 eV, as in HSE06. The coupling narrows r²SCAN's least direct gap by 0.36 eV, to 2.03 eV, which the shift makes 2.74 eV. It narrows r²SCAN's band gap by 0.36 eV, and the same change turns the 3.10 eV in HSE06 into 2.74 eV.", "The polarisations' onsets lie close together: their spread, from where one reaches 1 per μm to where all do, is 0.04 eV.", "Up to 10 eV, the mean ε₂, smoothed by 0.1 eV, has a peak of 9.2 at 5.3 eV.", "The mean index rises by 0.1571 from 656 to 486 nm, for an Abbe number of 10.7, which doesn't count, since the crystal absorbs at or near those wavelengths.", "Sunlight (AM1.5G) offers 3.6 mA/cm² above the band gap of 2.74 eV, of which a film 500 nm thick on a mirror, with no reflection at its front, absorbs 2.0. With only the radiative loss of a perfect absorber with that gap, a film's efficiency would be 4.4%.", "Without the coupling, by the same functional and shift, absorption would reach 1 per μm at 3.46 eV, which is 0.36 eV above its band gap of 3.10 eV; the spread between polarisations would be 0.09 eV; the index at 589 nm would be 2.56; the Abbe number would be 14.7; a film's efficiency would be 1.5%."]}, "run_times": {"this_property": ["HSE06 single point with band energies (22 atoms, 3×3×3 k-mesh, bands at 6 k-points): 23 s on 16 vCPUs (AMD EPYC).", "r²SCAN+SOC single point with band energies (22 atoms, 3×3×3 k-mesh, with a search for the band edges over many further k-points): 13 s on 16 vCPUs (AMD EPYC).", "r²SCAN+SOC single point with independent-particle optics (22 atoms, 4×4×4 k-mesh, 12×12×12 k-mesh for the optics, 348 bands): 15 min on 16 vCPUs (AMD EPYC).", "r²SCAN single point with independent-particle optics (22 atoms, 4×4×4 k-mesh, 12×12×12 k-mesh for the optics, 174 bands): 96 s on 16 vCPUs (AMD EPYC).", "r²SCAN single point with independent-particle optics (22 atoms, 72 k-points, 36-point k-mesh for the optics, 174 bands, k·p interpolation between the k-points): 1.8 min on 4 vCPUs (AMD EPYC).", "Together these used 4.7 vCPU-hours."]}}